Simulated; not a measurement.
{"reaction": "Hf(NHtBu)(NMe2)3 → Hf(NMe2)3 + NHtBu", "what": "Loss of NHtBu from (tert-butylamido)tris(dimethylamido)hafnium as a radical, in the gas", "ligands": {"NHtBu": "tert-butylamido", "NMe2": "dimethylamido"}, "about": "Each species is calculated as one uncharged molecule in vacuum, in its lowest form found, whatever its form in a real solid, liquid or vapour. Molecules are chosen to fill series, and some have never been made.", "series": ["Loss of NHtBu from M(NHtBu)(NMe2)3 as a radical, in the gas", "Loss of X from Hf(NMe2)3X as a radical, in the gas", "Loss of NHtBu from Hf(NHtBu)Z3 as a radical, in the gas"], "method": {"program": "The DFT code, in Gaussian basis sets, with all electrons and scalar relativity (X2C).", "structures": "Shapes, conformers and spins were searched with the learned potential OrbMol-v2. The lowest few of each spin were then relaxed in PBE0-D3(BJ), which also gave the harmonic vibrations. That used x2c-TZVPPall on C and H, and the energies' basis on other atoms.", "energies": "Single points on those structures, each with a search for lower electronic states, in x2c-TZVPPall (quadruple zeta from K on) with added diffuse functions, and with no counterpoise correction. Open shells are unrestricted, and so is a singlet where that lowers it. Each species has the spin that is lowest in ωB97M-V, which is the main method. ωB97M(2) is a double hybrid. Its second-order term can fail badly for a partly filled d shell, above all in the first row.", "CCSD(T)": "On restricted Hartree–Fock orbitals, in x2c-TZVPPall, plus MP2's change on going to x2c-QZVPPall with added diffuse functions. Hf to Hg instead have cc-pwCVTZ-PP and cc-pwCVQZ-PP, with core potentials. The valence is correlated, with any shells just under it, and the rest is frozen. It isn't extrapolated to a complete basis.", "thermal_terms": "An ideal gas at 1 bar, of rigid rotors with PBE0-D3(BJ)'s unscaled harmonic vibrations. The entropy of modes under about 100 cm⁻¹ is damped by Grimme's formula. Only one conformer counts, so entropies and free energies of floppy molecules are rough. All the methods share these terms, and the spin–orbit shift.", "charges_and_bond_orders": "Intrinsic charges and spin populations come from the DFT code's own form of intrinsic atomic orbitals, and bond orders are Wiberg–Mayer indices in similar orbitals.", "spin_orbit_coupling": "Its shift is that of self-consistent two-component PBE0, in a triple-zeta basis with spin–orbit core potentials on heavy atoms. A light degenerate radical has its first-order lowering instead, and a free F, Cl or Br atom has its hydride's shift plus that lowering (an atom's from the DFT code's built-in PBE atom)."}, "check_against_measurements": "This reaction counts as unchecked, as the check had too few cases like it. On 30 measured transition metals' bond enthalpies (nearly all to F, Cl or methyl, and none of them to Zr or Hf), ωB97M-V is off by a mean of 18 kJ/mol (4.8%), and passes the marks that were set beforehand.", "check_of_the_search": "Of 139 random reactions that were searched again, with 2.5 times the effort and other random starts, 0 of 263 species and 2 of 32 saddles came out over 4 kJ/mol lower. The largest fall in a barrier was 41 kJ/mol (13%). The reaction enthalpies moved by a mean of 0.1 kJ/mol (0.04%). That leaves out 1 whose repeat hadn't ended.", "products_less_reactants": {"enthalpy_at_298_K_kJ_per_mol": {"ωB97M-V": 430.2, "PBE0-D3(BJ)": 407.7, "r²SCAN-D4": 397.8, "ωB97M(2)": 431.3, "CCSD(T)": 427.9}, "agreement": "The 5 values agree on its sign. They span 34 kJ/mol, or 8% of ωB97M-V's.", "its_parts_kJ_per_mol": {"ωB97M-V electronic energy": 438.3, "spin–orbit shift": 0.2, "PBE0-D3(BJ) zero-point energy": -8.9, "heating to 298 K": 0.5}, "PBE0-D3(BJ)_entropy_at_298_K_J_per_mol_K": 193, "ωB97M-V_Gibbs_energy_at_1_bar_kJ_per_mol": {"298 K": 373, "500 K": 331, "700 K": 290}, "D3(BJ)_dispersion's_part_of_PBE0's_value_kJ_per_mol": 25.8}, "the_broken_bond_in_PBE0-D3(BJ)": {"ligand": "NHtBu", "distances_Å": {"Hf–N": 2.039}, "bond_order": 1.0, "relaxed_force_constant_N_per_m": 292, "ligand's_intrinsic_charge_e": -0.34, "ligand's_Bader_charge_e": -0.61, "electronic_energy_to_part_the_unrelaxed_fragments_kJ_per_mol": 439, "their_relaxation_afterwards_kJ_per_mol": {"the rest": -22, "the ligand": -3}}, "ceilings_on_the_rate": {"method": "A rough ceiling, as no path was searched: the equilibrium constant, times the rate at which the two products would rejoin if every collision of hard spheres 5 Å across did so, and at most kT/h. A barrier to rejoining, a change of spin or the need to line up makes the real rate lower, perhaps by powers of ten. It's the forward rate alone, in the high-pressure limit, so a small molecule at a reactor's pressure can be far slower, and a surface far faster. The rates aren't checked against measurements, and an error of 10 kJ/mol changes one 8-fold at 300 °C. The methods share their entropies, whose error can be tenfold too, and isn't in the spread.", "200 °C": {"log10_of_the_rate_per_s": {"ωB97M-V": -27.4, "PBE0-D3(BJ)": -25.0, "r²SCAN-D4": -23.9, "ωB97M(2)": -27.6, "CCSD(T)": -27.2}, "spread_across_methods_in_powers_of_ten": 3.7, "in_ωB97M-V": {"set_by": "the products' parting", "ΔH_kJ_per_mol": 428, "log10_of_the_prefactor_of_exp(−ΔH/RT)_per_s": 19.8}}, "300 °C": {"log10_of_the_rate_per_s": {"ωB97M-V": -19.1, "PBE0-D3(BJ)": -17.1, "r²SCAN-D4": -16.2, "ωB97M(2)": -19.2, "CCSD(T)": -18.9}, "spread_across_methods_in_powers_of_ten": 3.1, "in_ωB97M-V": {"set_by": "the products' parting", "ΔH_kJ_per_mol": 427, "log10_of_the_prefactor_of_exp(−ΔH/RT)_per_s": 19.8}}, "400 °C": {"log10_of_the_rate_per_s": {"ωB97M-V": -13.3, "PBE0-D3(BJ)": -11.5, "r²SCAN-D4": -10.8, "ωB97M(2)": -13.4, "CCSD(T)": -13.1}, "spread_across_methods_in_powers_of_ten": 2.6, "in_ωB97M-V": {"set_by": "the products' parting", "ΔH_kJ_per_mol": 426, "log10_of_the_prefactor_of_exp(−ΔH/RT)_per_s": 19.8}}}, "species": [{"species": "Hf(NHtBu)(NMe2)3", "name": "(tert-butylamido)tris(dimethylamido)hafnium", "formula": "C10H28HfN4", "spin": "singlet", "starts_relaxed": {"by the learned potential": 40, "by DFT, until clearly higher": 2}, "in_PBE0-D3(BJ)": {"bonds_to_the_centre": [{"ligand": "NHtBu", "count": 1, "distances_Å": {"Hf–N": 2.039}, "bond_order": 1.0, "relaxed_force_constant_N_per_m": 292, "ligand's_intrinsic_charge_e": -0.34}, {"ligand": "NMe2", "count": 1, "distances_Å": {"Hf–N": 2.048}, "bond_order": 0.9, "relaxed_force_constant_N_per_m": 288, "ligand's_intrinsic_charge_e": -0.37}, {"ligand": "NMe2", "count": 2, "distances_Å": {"Hf–N": 2.032}, "bond_order": 0.97, "relaxed_force_constant_N_per_m": 295, "ligand's_intrinsic_charge_e": -0.33}], "angles_degrees": {"N–Hf–N": [106, 108, 109, 110, 111, 113]}, "centre's_charge_e": {"intrinsic": 1.37, "Bader": 2.45}, "dipole_moment_D": 0.28, "highest_filled_level_eV": -5.72, "orbital_gap_eV": 5.4, "zero_point_energy_kJ_per_mol": 1000.3, "entropy_at_298_K_J_per_mol_K": 672, "strongest_harmonic_infrared_bands_[cm⁻¹,km/mol]": [[988, 339], [1256, 166], [2960, 433], [2966, 299], [2998, 196]], "atoms_Å": "Hf 0.000 0.000 0.000; C 1.334 2.976 2.812; C 0.088 2.216 2.360; C -1.134 3.128 2.471; C -0.111 0.995 3.249; N 0.260 1.766 0.986; H 1.506 3.846 2.174; H 2.213 2.332 2.750; H 1.234 3.328 3.842; H -1.281 3.481 3.495; H -2.031 2.591 2.156; H -1.019 4.002 1.825; H 0.749 0.323 3.177; H -0.224 1.287 4.294; H -1.007 0.446 2.950; H 0.495 2.558 0.395; C -1.461 -2.061 1.763; N -1.585 -1.086 0.710; C -2.938 -1.002 0.223; H -0.426 -2.134 2.108; H -1.770 -3.063 1.429; H -2.082 -1.808 2.636; H -3.640 -0.695 1.013; H -3.021 -0.277 -0.591; H -3.294 -1.969 -0.166; C -1.336 1.384 -2.297; N -0.267 0.478 -1.957; C 0.451 0.019 -3.117; H -2.099 0.908 -2.933; H -0.966 2.268 -2.836; H -1.844 1.750 -1.397; H 1.257 -0.659 -2.827; H -0.205 -0.519 -3.818; H 0.902 0.853 -3.673; C 1.603 -2.481 -0.281; N 1.670 -1.131 0.225; C 2.936 -0.839 0.842; H 2.357 -2.668 -1.059; H 1.759 -3.227 0.513; H 0.621 -2.687 -0.724; H 2.950 0.187 1.214; H 3.141 -1.510 1.690; H 3.770 -0.953 0.135"}}, {"species": "Hf(NMe2)3", "name": "tris(dimethylamido)hafnium", "formula": "C6H18HfN3", "spin": "doublet", "⟨S²⟩_in_ωB97M-V": 0.752, "starts_relaxed": {"by the learned potential": 32, "by DFT, until clearly higher": 1}, "in_PBE0-D3(BJ)": {"bonds_to_the_centre": [{"ligand": "NMe2", "count": 3, "distances_Å": {"Hf–N": 2.024}, "bond_order": 1.01, "relaxed_force_constant_N_per_m": 302, "ligand's_intrinsic_charge_e": -0.33}], "angles_degrees": {"N–Hf–N": [120]}, "centre's_charge_e": {"intrinsic": 0.98, "Bader": 1.86}, "centre's_intrinsic_spin_population": 1.04, "dipole_moment_D": 0.32, "highest_filled_level_eV": -4.0, "orbital_gap_eV": 3.04, "zero_point_energy_kJ_per_mol": 639.5, "entropy_at_298_K_J_per_mol_K": 534, "strongest_harmonic_infrared_bands_[cm⁻¹,km/mol]": [[984, 354], [1293, 151], [2971, 678], [3010, 225], [3069, 131]], "atoms_Å": "Hf 0.000 0.000 0.000; C 2.575 1.302 -0.858; N 1.780 0.101 -0.957; C 2.414 -0.897 -1.779; H 2.723 1.781 -1.837; H 3.569 1.097 -0.437; H 2.100 2.036 -0.198; H 3.382 -1.215 -1.366; H 2.600 -0.523 -2.796; H 1.783 -1.784 -1.875; C -2.120 1.656 1.350; N -0.992 1.705 0.450; C -0.739 3.041 -0.024; H -1.969 2.306 2.224; H -3.052 1.972 0.860; H -2.275 0.643 1.735; H 0.094 3.054 -0.732; H -1.612 3.456 -0.546; H -0.493 3.728 0.798; C -0.179 -3.003 0.102; N -0.945 -1.782 0.170; C -2.350 -2.036 0.350; H 0.892 -2.793 0.006; H -0.301 -3.609 1.011; H -0.474 -3.627 -0.754; H -2.553 -2.567 1.292; H -2.920 -1.104 0.363; H -2.756 -2.652 -0.465"}}, {"species": "NHtBu", "name": "tert-butylaminyl radical", "formula": "C4H10N", "smiles": "CC(C)(C)[NH]", "spin": "doublet", "⟨S²⟩_in_ωB97M-V": 0.754}], "run_times": ["search over shapes, conformers and spins, with the learned potential OrbMol-v2, 3 runs (15 to 43 atoms): 44 to 536 s each on 4 vCPUs (AMD EPYC).", "PBE0-D3(BJ) relaxations and vibrations, in the DFT code, 2 runs (28 to 43 atoms): 367 to 1,109 s each on 16 vCPUs (AMD EPYC).", "single points in four functionals, with PBE0's charges and bond orders, in the DFT code, 2 runs (28 to 43 atoms): 234 to 407 s each on 16 vCPUs (AMD EPYC).", "PBE0-D3(BJ) relaxations and vibrations, in the DFT code (15 atoms): 48 s on 4 vCPUs (AMD EPYC).", "single points in four functionals, with PBE0's charges and bond orders, in the DFT code (15 atoms): 65 s on 4 vCPUs (AMD EPYC).", "PBE0 single points without and with spin–orbit coupling, in the DFT code (43 atoms): 41 s on 16 vCPUs (AMD EPYC).", "CCSD(T) in a triple-zeta basis, and MP2 in a quadruple-zeta one, in the DFT code (43 atoms): 181 s on one H200.", "PBE0 single points without and with spin–orbit coupling, in the DFT code (28 atoms): 122 s on 8 vCPUs (AMD EPYC).", "CCSD(T) in a triple-zeta basis, and MP2 in a quadruple-zeta one, in the DFT code (28 atoms): 174 s on one H100.", "PBE0 single points without and with spin–orbit coupling, in the DFT code (15 atoms): 109 s on 4 vCPUs (AMD EPYC).", "CCSD(T) in a triple-zeta basis, and MP2 in a quadruple-zeta one, in the DFT code (15 atoms): 133 s on 16 vCPUs (AMD EPYC).", "PBE0-D3(BJ) single points of the two unrelaxed fragments, in the DFT code (28 atoms): 27 s on 16 vCPUs (AMD EPYC)."]}